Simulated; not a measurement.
{"property": "capture of carriers at a defect's level", "host": "monoclinic HfO₂", "formula": "HfO2", "space_group": "P2_1/c", "defect": "Nb on a site of Hf next to Si on a site of Hf", "symbol": "Nb_Hf–Si_Hf", "level": "(+2/+1)", "series": ["Capture at the levels of Nb_Hf–Si_Hf in monoclinic HfO₂", "Capture at the (+2/+1) level of Nb_Hf in monoclinic HfO₂, alone and with a neighbouring defect", "Capture at the (+2/+1) level of Si_Hf in monoclinic HfO₂, alone and with a neighbouring defect"], "method": "Every value is calculated by DFT, and not measured, in our plane-wave PAW DFT code. Each is under its method's name: the screened hybrid HSE06; DD-r²SCAN, which is r²SCAN with a share of 1/ε∞ = 0.22 of unscreened exact exchange; the middle-range hybrid HISS; or plain r²SCAN, whose gap is too narrow. The cell has 144 sites, on r²SCAN's lattice, with one mean-value k-point and smooth cutoffs centred on 510 eV (HSE06 and HISS) and 540 eV (DD-r²SCAN and r²SCAN). Each charge's start came from a search of many sites, shapes and spins in r²SCAN and HSE06, on an earlier build. HSE06 relaxed those starts. To find two states that a downhill path joins, one charge's structure is then given the other charge and relaxed. Each method relaxed both states at those spins, and followed each along the line through the minima, with closed shells kept unpolarised. Lower electronic states were searched for at both minima's structures, and not at the other points. The points take a looser SCF tolerance than the default, which moved a test's energy by under 0.2 meV. Where the carrier leaves its orbital on the defect, the difference of the two curves is extended as a straight line. Levels have Kumagai and Oba's correction (Phys. Rev. B 89, 195205), and count from that method's own band edges. The ions beyond the cell are added, as a second vibration that a point charge displaces, to the relaxation energies, Huang–Rhys factors, light, barriers and cross-sections. Cross-sections follow Alkauskas, Yan and Van de Walle (Phys. Rev. B 90, 075202), on each method's anharmonic curves. All take HSE06's electron–phonon coupling with the bands within 26 meV of the edge, uncorrected for the cell's charge, and a point charge's Sommerfeld factor at HSE06's harmonic mean mass. That analysis is by our own code. There is no spin–orbit coupling, dispersion term, vibrational entropy or narrowing of the gap by vibrations.", "lab_check": {"result": "This kind missed most of the marks that were set before it was compared with measurements. Only its levels passed. The figures are HSE06's, mostly for Si, Ge and GaN, and no gate oxide or silicon nitride was checked.", "levels": "Passed in HSE06 and DD-r²SCAN, and missed in the other two. 55 of 57 were found, and missed by 0.13 eV on average (10% of the gap), and by up to 0.67. DD-r²SCAN's missed by 0.13, HISS's by 0.18 and r²SCAN's by 0.28. Differences within a host missed by 0.14 eV, which is 90% of their mean size, though those over 0.2 eV had the right sign in 93% of pairs. The only three in oxides (Ga₂O₃ and ZnO) were all about 0.4 eV too shallow (34 to 71% of their depth). HSE06's gaps of GaN and AlN are 8% too narrow, and the other hybrids' 5 to 16% too wide. Oxides' gaps may be further off.", "relaxation_energies": "Missed. 20 were too large by 0.17 eV on average (53% of the measured mean), as an offset and not a factor, and the other hybrids' were larger still. In GaN about 0.07 eV of that comes from how the measured ones are defined. Changes within a host were good to 28%, and those over 0.1 eV had the right sign in 96% of pairs. Ten phonon energies were 37% too low, largely as they leave out the ions beyond the cell.", "light": "Missed. All 16 energies were too low, by 0.45 eV on average (17%; DD-r²SCAN's missed by 12% and HISS's by 11%) and by up to 1.3 in ZnO, though changes over 0.2 eV within a host all had the right sign. Ten widths in GaN were within 11% on average, but their order was unreliable.", "cross_sections": "Missed badly. 30 of 44 got a value. The 16 that release under three times their relaxation energy were off by a median factor of 10, and by up to 10⁵. The other 14 were off by a median factor of about 6,000, and by up to 10¹⁰ or more, nearly all too low, as were all 7 at attractive centres.", "barriers": "Missed. The cross-sections' own had a value for only 11, which missed by 0.02 eV on average, or as much as their size. Of the 16 classical barriers on the curves, 8 were under 0.1 eV, and the rest were 0.12 to 2.3 eV. So a high barrier or a small cross-section here doesn't show that the real capture is slow."}, "known_error": "A random sample, of 69 levels of 25 defects, was repeated in HSE06 in a cell about twice as large, at one k-point. In gaps over 2 eV the levels moved by 0.3% of the gap on average, the relaxation energies by 1.5% of their mean and the barriers by 5% of theirs. In narrower gaps those were 1.3%, 7% and 27%, the last mostly in a few cases. Cross-sections typically moved under twofold, but at worst by over 10⁵ (in Ge). By the later, fuller set of those repeats, about one in nine distances between the minima, and one in seven Huang–Rhys factors, moved by 10% or more. Searching 26 crossings in all coordinates changed their barriers by about 20% of their mean, and lowered 5 by over 0.1 eV. In a small cell, VASP's HSE06 repeated 172 sums of the two relaxation energies to 0.3% of their mean in the wider gaps, and to 0.5% in the narrower. In one more it ended in another electronic state, and was 55% higher. A barrier that rests on an extended curve is rough. Searching 61 defects again, with three times the random moves, found a lower state at 7 of their 183 stable charges (4%).", "definitions": "Q is the mass-weighted distance along the straight line from the higher charge's minimum (x = 0) to the lower's (x = 1). A charge's relaxation energy is its energy at the other's structure above its own minimum. Its phonon energy is from the cell's curvature along Q about that minimum, and its Huang–Rhys factor counts the phonons in its relaxation. A barrier on the curves is the least classical energy at which the two states meet, with the carrier at its band's edge. Tunnelling or a crossing off the line can make a real activation energy far lower, and a repulsive centre's field adds to it. Marcus's is (released − λ)²/4λ, for the mean relaxation energy λ, where the two are within twofold. A capture is inverted if it releases more than the final charge's relaxation energy. Light's energies are vertical ones, between the level and that band's edge. They're given where they lie in the gap and both charges keep the carrier on the defect, and don't show that it glows. A width is at half height, for a Gaussian. It takes one vibration along the line for all those in the cell, and so is narrower than they would give wherever soft and stiff ones both take part. A cross-section is for direct capture by many phonons alone, into one final structure, and is the coefficient over √(3kT/m), with the density-of-states mass. It leaves out capture through excited or hydrogen-like states, other vibrations, Auger capture and light, so a real one can be far larger. The carrier is taken to be in its band, though many oxides trap holes by themselves. A host's atom between the sites, with an empty site beside it, has sometimes just swung aside by about 1 Å, with its bonds whole. A small v is a vacancy.", "notes_with_values_in_HSE06_unless_they_name_another_method": ["In this host HSE06 traps a hole with no defect, about 0.11 eV from its band's edge. So a defect binds one only by as much as its level is deeper than that.", "Some of these results are doubtful; see the notes after them."], "band_gap_eV": {"HSE06": 5.72, "DD-r²SCAN": 6.58, "HISS": 6.58, "r²SCAN": 4.59}, "level_above_valence_band_eV": {"HSE06": 0.48, "DD-r²SCAN": 0.93, "HISS": 0.91, "r²SCAN": -0.13}, "distance_between_the_minima_u½Å": {"HSE06": 3.25, "DD-r²SCAN": 3.25, "HISS": 3.28, "r²SCAN": 2.88}, "longest_move_of_an_atom_Å": {"HSE06": 0.26, "DD-r²SCAN": 0.23, "HISS": 0.21, "r²SCAN": 0.22}, "part_of_each_relaxation_energy_from_ions_beyond_the_cell_eV": 0.28, "states": [{"charge": 2, "net_spin_μB": 1, "structure_in_HSE06": "One Si lies 0.54 Å from a 7-fold site of Hf, with 4 O at 1.63 to 1.69 Å. One Nb lies on a 7-fold site of Hf, with 7 O at 1.91 to 2.21 Å. Those two atoms are 3.85 Å apart. Of the host's other atoms, these have drawn apart: Hf–O from 2.24 to 3.06 Å.", "relaxation_is_a_rough_one_from_an_extended_curve_in": "HSE06, DD-r²SCAN and r²SCAN", "relaxation_energy_eV": {"HSE06": 1.14, "DD-r²SCAN": 1.25, "HISS": 1.34, "r²SCAN": 0.77}, "phonon_energy_meV": {"HSE06": 28, "DD-r²SCAN": 29, "HISS": 29, "r²SCAN": 25}, "Huang_Rhys_factor": {"HSE06": 34.0, "DD-r²SCAN": 37.0, "HISS": 39.0, "r²SCAN": 22.0}}, {"charge": 1, "net_spin_μB": 0, "structure_in_HSE06": "One Si lies 0.53 Å from a 7-fold site of Hf, with 4 O at 1.64 to 1.72 Å. One Nb lies on a 7-fold site of Hf, with 7 O at 1.92 to 2.24 Å. Those two atoms are 3.82 Å apart.", "relaxation_energy_eV": {"HSE06": 1.53, "DD-r²SCAN": 1.51, "HISS": 1.56, "r²SCAN": 1.22}, "phonon_energy_meV": {"HSE06": 32, "DD-r²SCAN": 32, "HISS": 32, "r²SCAN": 31}, "Huang_Rhys_factor": {"HSE06": 43.0, "DD-r²SCAN": 42.0, "HISS": 43.0, "r²SCAN": 34.0}}], "electron_capture": {"reaction": "Nb_Hf–Si_Hf(+2) + e⁻ → Nb_Hf–Si_Hf(+1)", "centre": "attractive", "energy_released_eV": {"HSE06": 5.24, "DD-r²SCAN": 5.65, "HISS": 5.67, "r²SCAN": 4.72}, "barrier_rests_on_an_extended_curve_in": "r²SCAN", "Marcus's_barrier_eV": {"HSE06": "over 2.5", "DD-r²SCAN": "over 2.5", "HISS": "over 2.5", "r²SCAN": "over 2.5"}, "emitted_light_eV": {"HSE06": 3.7, "DD-r²SCAN": 4.14, "HISS": 4.11, "r²SCAN": 3.49}, "its_width_at_0_K_eV": {"HSE06": 0.62, "DD-r²SCAN": 0.6, "HISS": 0.6, "r²SCAN": 0.57}, "doubts_on_the_cross_section": "In HSE06 the capture releases over three times its relaxation energy, where one vibration gives far too little, and other routes usually take over. The coupling along the line is very weak, as it is where symmetry forbids it, so other vibrations, or a band just past the edge, may carry the capture. An attractive centre often captures much faster through its hydrogen-like states.", "direct_multiphonon_cross_section_at_300_K_cm²": {"HSE06": "under 1e-24", "DD-r²SCAN": "under 1e-24", "HISS": "under 1e-24", "r²SCAN": "under 1e-24"}, "in_HSE06": {"coupling_eV_per_u½Å": 0.0006, "coupling_taken_at": "Nb_Hf–Si_Hf(+2)", "Sommerfeld_factor_at_300_K": 21.0}}, "hole_capture": {"reaction": "Nb_Hf–Si_Hf(+1) + h⁺ → Nb_Hf–Si_Hf(+2)", "centre": "repulsive", "energy_released_eV": {"HSE06": 0.48, "DD-r²SCAN": 0.93, "HISS": 0.91, "r²SCAN": -0.13}, "barrier_rests_on_an_extended_curve_in": "DD-r²SCAN and r²SCAN", "barrier_on_the_curves_eV": {"DD-r²SCAN": 0.02, "HISS": 0.04}, "Marcus's_barrier_eV": {"HSE06": 0.14, "DD-r²SCAN": 0.04, "HISS": 0.05, "r²SCAN": 0.32}, "absorbed_light_that_frees_the_carrier_eV": {"HSE06": 2.02, "DD-r²SCAN": 2.44, "HISS": 2.46, "r²SCAN": 1.09}, "direct_multiphonon_cross_section_at_300_K_cm²": {"HSE06": 2.1e-19, "DD-r²SCAN": 6.3e-18, "HISS": 3e-18, "r²SCAN": 7.9e-23}, "its_range_among_the_hybrids_in_decades": 1.5, "in_HSE06": {"coupling_eV_per_u½Å": 0.017, "coupling_taken_at": "Nb_Hf–Si_Hf(+2)", "Sommerfeld_factor_at_300_K": 0.0014, "coefficient_at_300_K_cm³_per_s": 1.4e-12, "cross_section_cm²": {"150 K": 5.3e-21, "450 K": 1.3e-18}, "its_activation_energy_near_300_K_eV": 0.13}}, "agreement_between_methods": {"the_level_lies": {"in the gap's lower half": "HSE06, DD-r²SCAN and HISS", "outside the gap": "r²SCAN"}, "the_lower_barrier_on_the_curves_is": {"the hole's": "HSE06, DD-r²SCAN, HISS and r²SCAN"}, "the_electron's_capture_is": {"inverted": "HSE06, DD-r²SCAN, HISS and r²SCAN"}, "the_hole's_capture_is": {"not inverted": "HSE06, DD-r²SCAN, HISS and r²SCAN"}, "range_of_λ_among_the_hybrids_as_percent_of_its_mean": 8}, "atoms_in_HSE06": {"orbital_that_takes_the_carrier": "By Löwdin's projections at x = 0.5 and one k-point, which can make like atoms differ, it has 55% on O10 (mostly p), 19% on O3 (mostly p) and 9% on O9 (mostly p), and 2% on the half of the atoms that is furthest from the defect.", "bonds_and_near_distances_that_change_most_Å_from_+2_to_+1": ["O3–O10 2.23 → 2.57", "Hf4–O3 3.062 → 2.797", "Hf2–O3 2.591 → 2.382", "O10–Nb1 2.185 → 2.030", "Hf1–O10 2.214 → 2.095", "O5–Nb1 1.906 → 1.977", "Hf3–O13 2.099 → 2.167"], "columns": "atom | place at x = 0, in Å from the defect's middle | move to x = 1, in Å | moments at x = 0 and 1, in μB | Bader charges likewise", "nearest_atoms": ["Si1 | 1.41 -1.30 0.17 | -0.03 -0.11 -0.04 | 0.01 0.00 | 3.29 3.27", "Nb1 | -1.41 1.30 -0.17 | 0.05 -0.06 -0.07 | 0.00 0.00 | 2.95 2.96", "O1 | 2.62 -2.37 0.40 | 0.02 -0.04 0.02 | 0.01 0.00 | -1.53 -1.53", "O2 | 1.98 0.05 -0.57 | -0.01 -0.10 -0.03 | 0.00 0.00 | -1.55 -1.55", "O3 | 0.32 -2.05 -0.86 | 0.04 -0.26 -0.01 | 0.26 0.00 | -1.40 -1.56", "O4 | 1.45 -0.77 1.77 | -0.02 -0.04 -0.04 | 0.00 0.00 | -1.53 -1.52", "O5 | -2.51 2.73 0.46 | 0.02 -0.03 0.00 | 0.00 0.00 | -1.27 -1.30", "O6 | -0.93 -0.01 1.14 | -0.02 -0.02 0.01 | 0.01 0.00 | -1.27 -1.28", "O7 | -3.04 0.25 -0.49 | 0.01 -0.02 -0.03 | 0.00 0.00 | -1.29 -1.30", "O8 | 0.15 2.33 -1.15 | 0.01 0.05 -0.03 | 0.01 0.00 | -1.36 -1.36", "O9 | -2.08 1.89 -2.09 | -0.09 0.12 0.01 | 0.06 0.00 | -1.30 -1.33", "O10 | -0.49 -0.10 -1.58 | 0.00 0.11 -0.03 | 0.62 0.00 | -0.93 -1.31", "O11 | -0.23 2.35 1.38 | 0.03 -0.03 -0.03 | 0.00 0.00 | -1.37 -1.37", "O12 | -0.35 -3.00 1.48 | -0.01 0.01 0.03 | 0.01 0.00 | -1.36 -1.36", "Hf1 | 1.31 0.84 -2.46 | -0.06 -0.02 0.01 | 0.01 0.00 | 2.79 2.78", "Hf2 | -1.36 -3.89 -0.16 | 0.05 0.04 -0.01 | 0.00 0.00 | 2.78 2.78", "Hf3 | -0.95 -1.71 -2.89 | 0.03 0.06 0.08 | 0.00 0.00 | 2.78 2.78", "O13 | -1.67 -2.41 -4.74 | 0.01 0.01 0.03 | 0.00 0.00 | -1.36 -1.36"]}, "curves_in_HSE06": {"columns": "x | Q in u½Å | the cell's energy in eV above its own minimum, of Nb_Hf–Si_Hf(+2) | of Nb_Hf–Si_Hf(+1). Brackets mark a point that the curve leaves out, as one charge's electrons are changing their state there or before it, and a dash one that wasn't obtained.", "points": ["-1.49 | -4.85 | 2.623 | (7.738)", "-1.13 | -3.66 | 1.421 | 5.717", "-0.39 | -1.26 | 0.154 | 2.416", "0.00 | 0.00 | 0.000 | 1.249", "0.25 | 0.81 | 0.060 | 0.702", "0.50 | 1.63 | 0.229 | 0.312", "0.75 | 2.44 | 0.488 | 0.078", "1.00 | 3.25 | (0.691) | 0.000", "1.33 | 4.34 | (0.825) | 0.142", "1.68 | 5.48 | (1.263) | 0.605", "2.04 | 6.63 | (2.036) | 1.408", "2.40 | 7.80 | (3.207) | 2.610"]}, "host_crystal": {"primitive_cell_Å": ["5.1136 0.0000 -0.0068", "0.0000 5.1816 0.0000", "-0.8647 0.0000 5.2237"], "supercell_matrix": [[-1, 2, -1], [1, 2, 1], [2, -1, -1]], "nearest_image_Å": 12.4, "means_over_directions_in_r²SCAN": {"optical_permittivity": 4.55, "static_permittivity": 17.6, "mean_longitudinal_optical_phonon_meV": 83}, "masses_of_one_band_and_valley_in_HSE06": {"electron": {"density_of_states": 1.6, "harmonic_mean": 1.3}, "hole": {"density_of_states": 3.1, "harmonic_mean": 2.7}}}, "notes_on_the_results": {"notes_with_values_in_HSE06_unless_they_name_another_method": ["The search for starts, in HSE06 or r²SCAN, met a state well under its own lowest Nb_Hf–Si_Hf(+2), at this charge or another, in which the host had rearranged further or another defect had formed. That state wasn't taken as a start.", "In r²SCAN the level lies outside the gap, so one of the two charges would give up its carrier to a band.", "With no defect, this host traps two holes in HSE06 as an O–O bond, and this level is little deeper than that, if at all. "]}, "run_times": ["HSE06 relaxation and search for lower electronic states in our DFT code, 3 runs (144 atoms): 31 to 37 s each on one H100.", "HSE06 in our DFT code: both charges' relaxations, the points of both curves, and the searches for lower electronic states (144 atoms): 251 s on one H100.", "HSE06 relaxation of the perfect supercell, and band edges in the primitive cell, in our DFT code (144 atoms): 19 s on one H200.", "HSE06 electron–phonon couplings with the band edges in our DFT code (144 atoms): 114 s on one H100.", "DD-r²SCAN in our DFT code: both charges' relaxations, the points of both curves, and the searches for lower electronic states (144 atoms): 314 s on one H100.", "DD-r²SCAN relaxation of the perfect supercell, and band edges in the primitive cell, in our DFT code (144 atoms): 17 s on one H200.", "HISS in our DFT code: both charges' relaxations, the points of both curves, and the searches for lower electronic states (144 atoms): 310 s on one H100.", "HISS relaxation of the perfect supercell, and band edges in the primitive cell, in our DFT code (144 atoms): 49 s on one H200.", "r²SCAN in our DFT code: both charges' relaxations, the points of both curves, and the searches for lower electronic states (144 atoms): 1,308 s on 32 vCPUs (Intel Xeon 6975P-C).", "r²SCAN relaxation of the perfect supercell, and band edges in the primitive cell, in our DFT code (144 atoms): 20 s on 32 vCPUs (AMD EPYC)."]}